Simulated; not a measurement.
{"formula": "Ag3Ga2Sn2", "space_group": "P-1", "property": "Mössbauer parameters", "of": {"nucleus": "119Sn"}, "method": {"name": "r²SCAN", "program": "dft", "known_error": "In our tests its isomer shifts missed 27 measured ones by 0.12 mm/s on average, and its splittings were typically a quarter off, and too large for tin(II)."}, "notes": ["The parameters are for atoms at rest. Velocities are for the γ ray of 23.87 keV. The splitting has the sign of eQVzz, for the excited level's tabulated quadrupole moment Q of −132 mb (Stone, IAEA, INDC(NDS)-0833, 2021).", "The isomer shift is against CaSnO₃ or SnO₂, from the density at the nucleus by a straight line that is fitted to the measured shifts of 27 sites. How well it ranks similar crystals hasn't been tested.", "Spin–orbit coupling is left out, which can move the gradients at and beside Sn. In our tests it moved some heavy elements' by next to nothing, and Bi's in Bi₂Se₃ by over half.", "The remaining notes are on the crystal's structure and ground state.", "r²SCAN puts grey tin, the reference for Sn, about 0.1 eV per atom too far below white tin, the metal (against the real difference in Mehl et al., arXiv:2010.07168). So a metal's formation energy can be about 0.1 eV too high for each Sn atom, as our fit to measured intermetallics also finds, with a wide scatter. That changes its energy above the hull only where elemental Sn is a competing phase."], "caution": "The crystal's structure or ground state is in some doubt; see the notes after the results.", "values": {"sites": {"Sn": {"isomer_shift_mm_per_s": 2.61, "quadrupole_splitting_mm_per_s": 0.71, "Vzz_1e21_V_per_m2": -8.14, "asymmetry": 0.54, "Vzz_axis": "at 89° to its shortest bond (to Ga)"}}}, "structure": {"cell": {"a": 4.815, "b": 5.742, "c": 5.971, "alpha": 101.27, "beta": 110.19, "gamma": 98.28}, "sites": [["Ag", "1a", 0, 0, 0], ["Ag", "2i", 0.0058, 0.5108, 0.7575], ["Ga", "2i", 0.5166, 0.2976, 0.3352], ["Sn", "2i", 0.4576, 0.2112, 0.7942]], "relaxed_in": "r²SCAN", "starting_structure": "a calculated one from the Alexandria database"}, "ground_state": {"method": "r²SCAN", "program": "dft", "energy_above_hull_meV_per_atom": 132, "magnetic_order": "none"}, "notes_on_the_results": {"notes": ["By Löwdin's projections, Sn's valence shell holds 1.57 s and 2.55 p electrons, of which the p orbital along the axis of Vzz holds 1.03 electrons, and the two across it 0.76 each on average. These counts move charge from anions to cations, so they compare only between sites with like neighbours, and to about 0.03 electron. In our tests such counts followed large changes of a gradient, but not always those of about 10%. In a few test crystals an s electron was worth about +3.6 mm/s of shift, and a p electron −0.4.", "The remaining notes are on the crystal's structure and ground state.", "The crystal's relaxation moved far from the starting structure."]}, "run_times": {"this_property": ["r²SCAN single point with electric field gradients, 2 runs (7 atoms): 29 s (1,350 k-points) and 45 s (2,880 k-points) on 16 vCPUs (AMD EPYC).", "r²SCAN single point (7 atoms, 672 k-points): 23 s on 16 vCPUs (AMD EPYC).", "Together these used 26 vCPU-minutes."]}}